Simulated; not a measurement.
{"series": "Guests making the same hops into vacancies of amorphous Ti₄₇N₃₃O₂₀, in which only the guest changes", "guest": "Na", "host": "amorphous Ti₄₇N₃₃O₂₀", "what": "One Na atom on a site of Ti, hopping into a vacancy of that site's element beside it. A real glass needn't diffuse by vacancies, which can close up, above all when it's warm.", "method": "Plane-wave PAW DFT in our DFT code, in neutral cells at the host's own lattice, with a Gaussian smearing of 0.1 eV and no vibrational terms. r²SCAN relaxed the atoms to about 0.025 eV/Å, and ran climbing-image elastic bands to 0.06, at the one k-point (¼, ¼, ¼) and without the program's default test that a top has only one unstable direction. Its energies are single points with a search for lower electronic states, on a shifted 2×2×2 mesh, with a smooth cutoff centred on 540 eV, and are extrapolated to no smearing. PBEsol and RPBE have the same structures, scaled to the host's volume in that functional, with no relaxation or search of their own, so a very low barrier can come out negative. They start from r²SCAN's state, or for a foreign guest from V to Ni afresh, with a moment on it.", "search": "The learned potential PET-MAD-S 1.6 tried 24 random vacancies, each with up to three of its nearest like atoms. 20 stayed open at both ends of a hop with a barrier, and each took its easiest such hop. r²SCAN ran 12 of them for the host's own atom, and these are among those that it confirmed. So they aren't a fair sample of all its sites, and probably favour that atom over a guest. A guest starts from that atom's band. The potential also relaxed three bowed paths for it, and r²SCAN ran the lowest that went another way, if that was about as low. Other neighbours' hops, and the vacancy's way back round the guest, weren't tried.", "definitions": "The substitution energy is that of exchanging a host atom for the guest, with both elements as reservoirs. It and the binding count from any lower state to which the host relaxed once its atom was put back (host_settled_by_eV). A vacancy's formation energy is against its own element too. The binding is positive where the guest makes the vacancy cheaper to form. The barrier is the path's top over its start. The activation over the host's own atom is the guest's barrier, less that atom's on the same hop and less the binding. An element's reference is its crystal, relaxed in each functional: body-centred cubic Na; hexagonal close-packed Ti. A rate is (kT/h) exp(−barrier/kT), with that prefactor assumed, for a guest that is already at the start. It ignores the hop back, and so is no rate of diffusion. Neighbours lie within 0.45 Å of the sum of the two covalent radii. Charges and volumes are Bader's, and are null where the program warned of unstable basins at or beside the guest, and for Be, whose charges proved erratic. Moments are Hirshfeld's, and in a host that is otherwise no magnet a small one on the cell alone may be an artefact. atoms_near lists those within 3.6 Å of the guest, by their x, y and z from it in Å. band is at the one k-point, and gives each image's distance of the guest from its start in Å, and its energy in eV. Of the other bands, an unfinished one was usually stopped as too high, so its top is no saddle, and one to no well ends under 0.05 eV below its top. band's_warnings are the program's own codes. estimated_change_at_a_relaxed_volume_eV comes from the pressures and the bulk modulus, and isn't included in any value.", "lab_check": "This sort of host hasn't been checked. In metallic glasses, changes between guests in the main method's mean activation over the host's own atom missed those in measured activation energies of diffusion by 105% of their size.", "known_errors": "Sites differ, and one guest's barriers in one host scatter by a median 60% of their mean. A missed path leaves a barrier too high. Twice as many bowed paths from another seed moved 48 barriers by a mean of 0.000 eV (0.0% of their mean size). Going from the one k-point to the mesh moved 1309 barriers of voids and vacancies by a mean of 0.05 eV (5% of their mean size), and a 3×3×3 mesh then moved 16 voids' barriers by a mean of 0.02 eV (1% of their mean size). VASP's r²SCAN, on the same structures, differed from 23 barriers by a mean of 0.005 eV (0.5% of their mean size). The test of a top's order left 13 voids' barriers unchanged, 12 of them in metallic glasses. Three more, in trial cells of nitrides, gave no comparison, as the repeat found a lower start. No larger cell was tried.", "the_host": {"cells": "3 periodic cells with no surface, chosen from four or five for a low energy and no strong Bragg peak, though so small a cell can be partly ordered or demixed. Learned potentials quenched them from the melt (NEP89, under 1 GPa, at about 400 K/ps; PET-MAD-S 1.6 at about 700 K/ps), with springs to keep hot anions from pairing. The learned PET-MAD-S 1.6 annealed each briefly and kept whichever of 400 or more local disturbances, swaps of unlike atoms among them, lowered it, and r²SCAN relaxed it to about zero stress. Such a glass can still settle further, and a deposited film can be more porous, less pure or crystalline.", "atoms_in_a_cell": {"N": 40, "O": 24, "Ti": 56}, "in_r²SCAN_without_spin": {"density_g_cm3": 4.66, "one_cell's_rough_bulk_modulus_GPa": 180, "states_at_the_Fermi_level_per_eV_and_atom": 0.39, "mean_Bader_charges_e": {"N": -1.72, "O": -1.32, "Ti": 1.79}}}, "over_the_hops": {"on_Ti_sites": {"substitution_energy_eV": {"count": 4, "mean": {"r²SCAN": 2.43, "PBEsol": 2.87, "RPBE": 2.44}, "r²SCAN's_range": [1.77, 3.14], "r²SCAN's_standard_error": 0.34, "methods'_agreement_beyond_0.05_eV": {"on_each_member's_sign": {"agree": 4, "disagree": 0}, "on_each_pair's_order": {"agree": 5, "disagree": 0, "too_close_to_tell": 1}}}, "binding_to_the_vacancy_eV": {"count": 3, "mean": {"r²SCAN": -0.23, "PBEsol": -0.22, "RPBE": -0.2}, "r²SCAN's_range": [-0.53, -0.05], "r²SCAN's_standard_error": 0.15, "methods'_agreement_beyond_0.05_eV": {"on_each_member's_sign": {"agree": 2, "disagree": 0, "too_close_to_tell": 1}, "on_each_pair's_order": {"agree": 2, "disagree": 0, "too_close_to_tell": 1}}}, "barrier_eV": {"count": 3, "mean": {"r²SCAN": 0.33, "PBEsol": 0.3, "RPBE": 0.24}, "r²SCAN's_range": [0.09, 0.5], "r²SCAN's_standard_error": 0.12, "methods'_agreement_beyond_0.05_eV": {"on_each_member's_sign": {"agree": 2, "disagree": 0, "too_close_to_tell": 1}, "on_each_pair's_order": {"agree": 2, "disagree": 1}}}, "activation_over_the_host's_own_atom_eV": {"count": 3, "mean": {"r²SCAN": -0.35, "PBEsol": -0.51, "RPBE": -0.47}, "r²SCAN's_range": [-0.7, 0.33], "r²SCAN's_standard_error": 0.34, "methods'_agreement_beyond_0.05_eV": {"on_each_member's_sign": {"agree": 2, "disagree": 0, "too_close_to_tell": 1}, "on_each_pair's_order": {"agree": 2, "disagree": 0, "too_close_to_tell": 1}}}}}, "hops": [{"hop": 1, "cell": 1, "between_sites_of": "Ti", "barrier_eV": {"r²SCAN": 0.4, "PBEsol": 0.44, "RPBE": 0.35}, "end_over_start_eV": {"r²SCAN": -0.09, "PBEsol": -0.05, "RPBE": -0.11}, "substitution_energy_eV": {"r²SCAN": 1.94, "PBEsol": 2.28, "RPBE": 1.88}, "binding_to_the_vacancy_eV": {"r²SCAN": -0.05, "PBEsol": -0.09, "RPBE": -0.05}, "activation_over_the_host's_own_atom_eV": {"r²SCAN": -0.7, "PBEsol": -0.83, "RPBE": -0.74}, "barrier_of_the_host's_own_atom_eV": {"r²SCAN": 1.15, "PBEsol": 1.36, "RPBE": 1.15}, "vacancy's_formation_energy_with_no_guest_eV": {"r²SCAN": 2.46, "PBEsol": 2.42, "RPBE": 1.74}, "log10_of_the_hop's_rate_per_s": {"100 °C": {"r²SCAN": 7.5, "PBEsol": 6.9, "RPBE": 8.1, "spread": 1.2}, "400 °C": {"r²SCAN": 10.1, "PBEsol": 9.8, "RPBE": 10.5, "spread": 0.7}}, "in_r²SCAN": {"with_no_vacancy": {"distance_from_the_site_Å": 0.6, "neighbours": {"N": {"count": 4, "shortest_Å": 2.28, "mean_Å": 2.5}, "O": {"count": 3, "shortest_Å": 2.13, "mean_Å": 2.37}, "Ti": {"count": 12, "shortest_Å": 2.91, "mean_Å": 3.28}}, "charge_e": 0.85, "volume_Å³": 7.1, "moment_μB": 0.0, "cell's_moment_μB": 1.3}, "at_the_start": {"neighbours": {"N": {"count": 4, "shortest_Å": 2.39, "mean_Å": 2.53}, "O": {"count": 3, "shortest_Å": 2.11, "mean_Å": 2.32}, "Ti": {"count": 10, "shortest_Å": 2.87, "mean_Å": 3.25}}, "charge_e": 0.85, "volume_Å³": 7.1, "moment_μB": 0.0, "atoms_near": "O 1.30 -1.60 0.46; O -0.11 2.01 -0.94; N -2.23 -0.08 0.87; N 0.40 -0.67 -2.30; N -0.89 -2.34 -0.75; O 2.21 1.39 0.26; N 0.63 1.21 2.32; Ti 0.86 2.66 0.65; Ti -0.89 1.09 -2.51; Ti 1.09 -2.36 -1.49; Ti 0.00 -2.90 1.06; Ti -1.46 1.50 2.44; Ti -1.89 -1.28 2.43; Ti -2.67 -2.10 -0.03; Ti 2.59 0.85 2.13; N -0.99 3.09 1.23; O -0.11 -2.03 2.81; Ti -1.38 -1.83 -2.77"}, "at_the_top": {"neighbours": {"N": {"count": 1, "shortest_Å": 2.2, "mean_Å": 2.2}, "O": {"count": 3, "shortest_Å": 2.08, "mean_Å": 2.11}, "Ti": {"count": 7, "shortest_Å": 2.8, "mean_Å": 3.18}}, "charge_e": 0.86, "volume_Å³": 7.4, "moment_μB": 0.0, "cell's_moment_μB": 0.8, "atoms_near": "O 0.29 -1.86 0.87; O 1.35 1.42 0.79; O -1.12 1.78 -0.43; N -0.61 -0.94 -1.89; Ti -0.14 2.49 1.26; Ti 0.03 -2.67 -1.06; Ti -1.93 0.85 -2.01; O 2.69 -0.16 -1.16; N -0.34 1.01 2.79; O 2.80 -0.71 1.34; Ti 1.64 0.68 2.64; N -1.92 -2.58 -0.31; Ti 3.18 0.99 0.34; N -3.18 -0.28 1.37; Ti 1.91 -2.37 1.83; Ti -1.03 -3.08 1.50"}, "moving_most_across_the_top": "the guest", "at_the_end": {"neighbours": {"N": {"count": 1, "shortest_Å": 2.41, "mean_Å": 2.41}, "O": {"count": 4, "shortest_Å": 2.18, "mean_Å": 2.26}, "Ti": {"count": 8, "shortest_Å": 2.88, "mean_Å": 3.18}}, "charge_e": 0.86, "volume_Å³": 7.4, "moment_μB": 0.0}, "jump_Å": 2.91, "neighbours_left_behind": 11, "other_atoms_that_moved_over_1_Å": [], "band": [[0.0, 0.0], [0.5, 0.21], [1.1, 0.41], [1.6, 0.32], [1.9, 0.25], [2.3, 0.19], [2.6, 0.01], [2.9, -0.09]], "moved_with_spin": false, "rise_in_the_cell's_pressure_from_start_to_top_GPa": 0.57, "estimated_change_at_a_relaxed_volume_eV": {"barrier": -0.02}}}, {"hop": 2, "cell": 1, "between_sites_of": "Ti", "barrier_eV": {"r²SCAN": 0.5, "PBEsol": 0.32, "RPBE": 0.37}, "end_over_start_eV": {"r²SCAN": -0.7, "PBEsol": -0.72, "RPBE": -0.67}, "substitution_energy_eV": {"r²SCAN": 1.77, "PBEsol": 2.24, "RPBE": 1.85}, "binding_to_the_vacancy_eV": {"r²SCAN": -0.53, "PBEsol": -0.5, "RPBE": -0.44}, "activation_over_the_host's_own_atom_eV": {"r²SCAN": 0.33, "PBEsol": 0.02, "RPBE": 0.06}, "barrier_of_the_host's_own_atom_eV": {"r²SCAN": 0.71, "PBEsol": 0.8, "RPBE": 0.75}, "vacancy's_formation_energy_with_no_guest_eV": {"r²SCAN": 2.74, "PBEsol": 3.13, "RPBE": 2.19}, "log10_of_the_hop's_rate_per_s": {"100 °C": {"r²SCAN": 6.1, "PBEsol": 8.6, "RPBE": 7.9, "spread": 2.5}, "400 °C": {"r²SCAN": 9.4, "PBEsol": 10.8, "RPBE": 10.4, "spread": 1.4}}, "in_r²SCAN": {"with_no_vacancy": {"distance_from_the_site_Å": 0.1, "neighbours": {"N": {"count": 7, "shortest_Å": 2.28, "mean_Å": 2.42}, "Ti": {"count": 12, "shortest_Å": 2.5, "mean_Å": 3.05}}, "charge_e": 0.81, "volume_Å³": 6.4, "moment_μB": 0.0, "cell's_moment_μB": 0.2}, "at_the_start": {"neighbours": {"N": {"count": 6, "shortest_Å": 2.21, "mean_Å": 2.38}, "Ti": {"count": 11, "shortest_Å": 2.69, "mean_Å": 3.11}}, "charge_e": 0.82, "volume_Å³": 6.7, "moment_μB": 0.0, "cell's_moment_μB": 0.8, "atoms_near": "N -0.08 -1.98 -0.98; N 1.91 0.19 -1.26; N -0.17 2.33 0.11; N -1.89 0.19 -1.53; N -1.64 0.09 1.82; N 1.88 0.28 1.70; Ti 0.16 0.05 2.69; Ti -2.10 -1.61 -0.93; Ti -1.46 2.03 -1.39; Ti 1.48 2.06 -1.37; N 0.21 -2.00 2.12; Ti 1.96 -1.91 -1.07; Ti -1.60 2.07 1.75; Ti 3.23 0.25 0.12; Ti -0.10 -3.33 0.48; Ti 2.13 -1.99 1.73; Ti 1.42 2.66 1.56; Ti -1.84 -1.79 2.30"}, "at_the_top": {"neighbours": {"N": {"count": 4, "shortest_Å": 2.19, "mean_Å": 2.28}, "O": {"count": 1, "shortest_Å": 2.33, "mean_Å": 2.33}, "Ti": {"count": 10, "shortest_Å": 2.66, "mean_Å": 3.25}}, "charge_e": 0.84, "volume_Å³": 7.2, "moment_μB": 0.0, "cell's_moment_μB": 1.2, "atoms_near": "N 2.06 -0.53 -0.51; N -0.29 -2.17 0.18; N -2.21 -0.01 -0.61; O -0.02 1.78 -1.50; N -0.45 2.12 1.11; Ti -1.66 1.97 -0.64; Ti -2.24 -1.76 0.24; Ti 1.19 2.65 -0.11; Ti 1.76 -2.34 0.13; N 1.65 0.05 2.65; Ti 2.98 -0.06 1.00; N 0.11 -1.70 -2.72; N -1.87 -0.18 2.72; Ti 2.00 -1.65 -2.37; Ti -0.41 -3.15 -1.51; Ti -0.08 -0.17 3.59"}, "moving_most_across_the_top": "the guest", "at_the_end": {"neighbours": {"N": {"count": 4, "shortest_Å": 2.16, "mean_Å": 2.39}, "O": {"count": 1, "shortest_Å": 2.24, "mean_Å": 2.24}, "Ti": {"count": 9, "shortest_Å": 2.86, "mean_Å": 3.22}}, "charge_e": 0.84, "volume_Å³": 7.8, "moment_μB": 0.0}, "jump_Å": 2.8, "neighbours_left_behind": 10, "other_atoms_that_moved_over_1_Å": [], "band": [[0.0, 0.0], [0.1, 0.14], [0.3, 0.08], [0.5, 0.41], [1.1, 0.47], [1.9, 0.07], [2.4, -0.44], [2.7, -0.6], [2.8, -0.7]], "moved_with_spin": false, "rise_in_the_cell's_pressure_from_start_to_top_GPa": -0.02, "estimated_change_at_a_relaxed_volume_eV": {"barrier": 0.0}}}, {"hop": 3, "cell": 2, "between_sites_of": "Ti", "barrier_eV": {"r²SCAN": 0.09, "PBEsol": 0.13, "RPBE": 0.0}, "end_over_start_eV": {"r²SCAN": -0.07, "PBEsol": 0.09, "RPBE": -0.12}, "substitution_energy_eV": {"r²SCAN": 2.85, "PBEsol": 3.25, "RPBE": 2.82}, "binding_to_the_vacancy_eV": {"r²SCAN": -0.11, "PBEsol": -0.06, "RPBE": -0.11}, "activation_over_the_host's_own_atom_eV": {"r²SCAN": -0.67, "PBEsol": -0.73, "RPBE": -0.73}, "barrier_of_the_host's_own_atom_eV": {"r²SCAN": 0.88, "PBEsol": 0.92, "RPBE": 0.84}, "vacancy's_formation_energy_with_no_guest_eV": {"r²SCAN": 2.26, "PBEsol": 2.71, "RPBE": 1.71}, "log10_of_the_hop's_rate_per_s": {"100 °C": {"r²SCAN": 11.6, "PBEsol": 11.1, "RPBE": 12.9, "spread": 1.8}, "400 °C": {"r²SCAN": 12.4, "PBEsol": 12.1, "RPBE": 13.1, "spread": 1.0}}, "in_r²SCAN": {"with_no_vacancy": {"distance_from_the_site_Å": 0.1, "neighbours": {"N": {"count": 5, "shortest_Å": 2.19, "mean_Å": 2.35}, "O": {"count": 1, "shortest_Å": 2.14, "mean_Å": 2.14}, "Ti": {"count": 11, "shortest_Å": 2.75, "mean_Å": 3.07}}, "charge_e": 0.81, "volume_Å³": 6.5, "moment_μB": 0.0}, "at_the_start": {"neighbours": {"N": {"count": 4, "shortest_Å": 2.15, "mean_Å": 2.27}, "O": {"count": 1, "shortest_Å": 2.34, "mean_Å": 2.34}, "Ti": {"count": 10, "shortest_Å": 2.78, "mean_Å": 3.13}}, "charge_e": 0.82, "volume_Å³": 7.0, "moment_μB": 0.0, "cell's_moment_μB": 0.4, "atoms_near": "N 1.14 1.17 -1.40; N -0.18 -0.92 1.98; O -0.89 -2.05 -0.70; N 2.16 -0.92 0.00; N -2.29 0.51 0.40; Ti -1.67 0.32 2.19; Ti 1.52 -1.88 1.49; N -1.70 -0.05 -2.29; Ti 2.01 -0.66 -1.98; Ti -2.62 -1.18 -0.57; Ti -0.28 1.23 -2.70; Ti 0.26 3.11 -0.56; Ti -0.57 -1.65 -2.79; Ti -2.69 1.47 -1.33; N -1.24 2.69 -1.78; Ti 0.93 0.09 3.42; Ti -1.07 -2.93 1.73"}, "at_the_top": {"neighbours": {"N": {"count": 5, "shortest_Å": 2.12, "mean_Å": 2.4}, "Ti": {"count": 10, "shortest_Å": 2.74, "mean_Å": 3.18}}, "charge_e": 0.81, "volume_Å³": 7.3, "moment_μB": 0.0, "cell's_moment_μB": 0.5, "atoms_near": "N 0.73 0.60 -1.90; N -0.64 -1.45 1.51; N 1.73 -1.44 -0.43; N -2.66 0.04 -0.09; Ti -2.12 -0.19 1.72; N 1.29 1.18 2.14; Ti 1.06 -2.40 1.07; Ti -0.20 2.68 -0.99; Ti 1.54 -1.21 -2.34; O -1.25 -2.51 -1.22; Ti 0.49 -0.42 3.00; Ti -0.44 2.35 2.03; Ti -0.71 0.74 -3.16; O 1.75 2.79 -0.73; O -1.50 3.10 0.51; Ti -2.94 -1.65 -1.04; N -1.66 2.20 -2.23; N -2.14 -0.53 -2.80; Ti 2.37 1.54 -2.17"}, "moving_most_across_the_top": "the guest", "at_the_end": {"neighbours": {"N": {"count": 4, "shortest_Å": 2.15, "mean_Å": 2.24}, "Ti": {"count": 10, "shortest_Å": 2.8, "mean_Å": 3.11}}, "charge_e": 0.8, "volume_Å³": 7.2, "moment_μB": 0.0}, "jump_Å": 1.38, "neighbours_left_behind": 6, "other_atoms_that_moved_over_1_Å": [], "band": [[0.0, 0.0], [0.4, 0.06], [0.8, 0.1], [1.1, 0.08], [1.3, 0.08], [1.3, 0.02], [1.4, -0.03]], "moved_with_spin": false, "rise_in_the_cell's_pressure_from_start_to_top_GPa": 0.29, "estimated_change_at_a_relaxed_volume_eV": {"barrier": -0.01}}}, {"hop": 4, "cell": 3, "between_sites_of": "Ti", "no_barrier": "From both sites the guest relaxed to within 1 Å of one place, so it makes no hop between them.", "no_binding": "The guest's places with and without the vacancy are 2.6 Å apart, so the difference between two sites would count as binding.", "doubts": ["At the start, the guest lies over 1 Å from its place in the hop of the host's own atom."], "substitution_energy_eV": {"r²SCAN": 3.14, "PBEsol": 3.7, "RPBE": 3.2}, "barrier_of_the_host's_own_atom_eV": {"r²SCAN": 0.94, "PBEsol": 1.1, "RPBE": 1.04}, "vacancy's_formation_energy_with_no_guest_eV": {"r²SCAN": 1.98, "PBEsol": 2.32, "RPBE": 1.37}, "in_r²SCAN": {"with_no_vacancy": {"distance_from_the_site_Å": 0.2, "neighbours": {"N": {"count": 6, "shortest_Å": 2.13, "mean_Å": 2.28}, "Ti": {"count": 11, "shortest_Å": 2.49, "mean_Å": 2.97}}, "charge_e": 0.8, "volume_Å³": 5.9, "moment_μB": 0.0, "cell's_moment_μB": 1.1}, "at_the_start": {"neighbours": {"N": {"count": 2, "shortest_Å": 2.25, "mean_Å": 2.26}, "O": {"count": 3, "shortest_Å": 2.2, "mean_Å": 2.23}, "Ti": {"count": 10, "shortest_Å": 2.83, "mean_Å": 3.24}}, "charge_e": 0.85, "volume_Å³": 7.0, "moment_μB": 0.0, "cell's_moment_μB": 0.6, "atoms_near": "O -0.81 1.62 -1.25; O 1.50 -1.15 -1.18; N 1.79 0.54 1.24; O -0.98 -2.03 -0.05; N -1.92 0.52 1.11; Ti -1.60 2.27 0.52; O -1.18 -1.25 -2.33; Ti 0.18 -2.48 -1.55; Ti -2.08 -1.46 1.54; Ti 2.97 0.43 -0.30; Ti 1.93 -1.14 2.11; N 0.14 -1.28 2.90; N 0.16 2.93 1.29; Ti -1.69 0.59 -2.76; N 2.29 1.29 -2.16; Ti 0.43 2.26 -2.65; Ti 1.80 -0.45 -3.01; Ti 1.94 2.40 1.78; O 0.15 0.50 -3.55"}}}], "run_times": ["r²SCAN relaxations and elastic bands in our DFT code, for a hop into a vacancy, 4 runs (119 atoms): 23 to 35 s each on one H200.", "searches for lower electronic states, and single points in r²SCAN, PBEsol and RPBE, in our DFT code, 7 runs (119 to 120 atoms): 40 to 218 s each on one H200.", "a search for paths on the learned potential PET-MAD-S 1.6, 4 runs (119 atoms): 320 to 574 s each on 4 vCPUs (Intel Xeon).", "r²SCAN relaxations and elastic bands in our DFT code, for a hop into a vacancy, 4 runs (119 atoms): 17 to 42 s each on one H100.", "searches for lower electronic states, and single points in r²SCAN, PBEsol and RPBE, in our DFT code, 8 runs (119 to 120 atoms): 42 to 222 s each on one H100.", "r²SCAN relaxations in our DFT code, of a guest on the host's site, 4 runs (120 atoms): 132 to 441 s each on 8 vCPUs (AMD EPYC, Intel Xeon).", "r²SCAN relaxation of an element's crystal in our DFT code, 2 runs (1 to 2 atoms): 10 to 15 s each on 8 vCPUs (AMD EPYC).", "PBEsol relaxation of an element's crystal in our DFT code, 2 runs (1 to 2 atoms): 8 to 12 s each on 8 vCPUs (AMD EPYC).", "RPBE relaxation of an element's crystal in our DFT code, 2 runs (1 to 2 atoms): 8 to 12 s each on 8 vCPUs (AMD EPYC)."]}